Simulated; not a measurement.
{"formula": "Mn", "space_group": "Im-3m", "property": "magnetic ordering temperature, exchange couplings and magnons", "method": {"name": "r²SCAN linear response, with a classical Monte Carlo", "program": "The DFT code and UppASD 6.0.2"}, "notes": ["These values belong to the calculated collinear order, which may well not be the real one, and another order would have others.", "The spins are turned slightly, with all the electrons free to relax, and the energy is mapped on E = −Σ J e·e over pairs of unit vectors, so a positive J favours parallel spins.", "The model leaves out anisotropy, which can hold a collinear order against a small gain.", "The Curie–Weiss temperature is much rougher than an ordering temperature, and can have the wrong sign where couplings compete.", "A coupling's neighbours are the number of such pairs that an atom of its first site has, on average.", "The remaining notes are on the crystal's structure and ground state.", "r²SCAN can give a metal moments that are too large, or that the real one lacks, and can choose the wrong order.", "r²SCAN's large moments on Mn made several metals' volumes over 5% too large in our tests."], "caution": "Some of these results are doubtful; see the notes after them.", "values": {"neel_temperature_K": null, "mean_field_temperature_K": null, "curie_weiss_temperature_K": -1450, "model_keeps_the_order": false, "magnon_bandwidth_meV": null, "mean_spins_with_what_they_induce_μB": {"Mn": 3.81}, "chief_couplings": [{"pair": "Mn–Mn", "distance_Å": 2.69, "neighbours": 8, "spins": "opposed", "J_meV": 13.8}, {"pair": "Mn–Mn", "distance_Å": 3.1, "neighbours": 6, "spins": "parallel", "J_meV": -36.8}, {"pair": "Mn–Mn", "distance_Å": 4.39, "neighbours": 12, "spins": "parallel", "J_meV": -4.5}, {"pair": "Mn–Mn", "distance_Å": 5.14, "neighbours": 24, "spins": "opposed", "J_meV": -9.0}, {"pair": "Mn–Mn", "distance_Å": 6.2, "neighbours": 6, "spins": "parallel", "J_meV": 7.7}, {"pair": "Mn–Mn", "distance_Å": 8.06, "neighbours": 24, "spins": "opposed", "J_meV": -2.7}, {"pair": "Mn–Mn", "distance_Å": 8.06, "neighbours": 8, "spins": "opposed", "J_meV": 0.5}, {"pair": "Mn–Mn", "distance_Å": 9.31, "neighbours": 6, "spins": "parallel", "J_meV": 7.1}, {"pair": "Mn–Mn", "distance_Å": 9.31, "neighbours": 24, "spins": "parallel", "J_meV": 0.0}]}, "structure": {"cell": {"a": 3.102}, "sites": [["Mn", "2a", 0, 0, 0]], "relaxed_in": "r²SCAN", "starting_structure": "a calculated one from the Open Quantum Materials Database"}, "ground_state": {"method": "r²SCAN", "program": "dft", "energy_above_hull_meV_per_atom": 0, "magnetic_order": "antiferromagnetic"}, "notes_on_the_results": {"notes": ["In this calculation it is a metal.", "All of one atom's couplings add up to: Mn −71.5 meV. In such a sum each counts as positive where it favours this order. The model fades them out between 12 and 24 Å, and each sum is of the faded ones, though the chief couplings are given whole. In the model, parallel spins lie 152 meV per spin above this order, with the structure held.", "Cooled in UppASD, the model ends in a spiral or canted state, 130 meV per spin below this order. In that state the Mn–Mn pairs at 3.10 Å that are parallel in this order have a mean cosine of −0.66, and the Mn–Mn pairs at 5.14 Å that are opposed in this order have a mean cosine of −0.17.", "In a classical Monte Carlo (UppASD) the cooled state orders at 461 K, against 743 K in mean field. Since that state isn't the collinear order that was calculated, neither of its temperatures is given as a value. Couplings from small turns may not hold so far from the calculated order, so they suggest only that turning some spins would lower it.", "The response is on a k-mesh of 972 points, with a smearing of 0.1 eV.", "A metal's distant couplings converge slowly. In our test on 142 metals of up to 16 atoms, by the force theorem, a k-mesh 1.5 times as fine, with the couplings faded out by 36 Å, changed the mean-field temperature by a median 1%. It changed those stiffnesses and magnon speeds that we would give as values by a median 3%, and one in ten by over 14%, and it reversed the order's stability against small turns in 9 of the metals.", "The remaining notes are on the crystal's structure and ground state.", "The crystal's relaxation began in space group P6/mmm with 3 atoms in the primitive cell, and didn't keep that symmetry, though it ended within 0.03 Å of some that it had lacked."]}, "run_times": {"this_property": ["r²SCAN single point (6 atoms, 144 k-points, spin-polarised, light settings): 7 s on 4 vCPUs (Intel Xeon).", "r²SCAN single point with exchange couplings (6 atoms, 972 k-points, spin-polarised): 35 min on 8 vCPUs (Intel Xeon).", "UppASD, classical Heisenberg Monte Carlo temperature scan with the model's ground state (6 spins and 11,514 couplings per cell, supercells of some thousands of spins): 29 min on 4 vCPUs (AMD EPYC).", "Together these used 6.6 vCPU-hours."]}}